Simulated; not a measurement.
{"formula": "Cu8Ge2Si", "space_group": "Immm", "property": "plasma frequency and Fermi velocity", "method": {"name": "r²SCAN", "program": "The DFT code and BoltzTraP2 26.3.1", "known_error": "In our tests on 28 metals, its plasma frequencies missed the measured ones by 13% in the median and were mostly too high, most of all in the magnets Fe and FeSn, at 1.7 and 2.6 times the measured."}, "notes": ["BoltzTraP2 interpolated the bands from 1734 irreducible k-points. The sums over the Fermi surface are at 300 K, without spin–orbit coupling. The plasma frequency is Drude's, unscreened. All electrons are taken to have one mean free path λ, which isn't calculated. Correlations that make electrons heavier are left out."], "structure": {"cell": {"a": 3.955, "b": 6.05, "c": 11.648}, "sites": [["Cu", "4g", 0, 0.2631, 0], ["Cu", "4i", 0, 0, 0.1694], ["Cu", "8l", 0, 0.2301, 0.3537], ["Ge", "4j", 0.5, 0, 0.3218], ["Si", "2b", 0, 0.5, 0.5]], "relaxed_in": "r²SCAN", "starting_structure": "a calculated one from the Alexandria database"}, "values": {"plasma_frequency_eV": 5.95, "rms_fermi_velocity_1e5_m_per_s": 9.22, "resistivity_times_mean_free_path_1e-16_ohm_m2": 13.3, "lowest_plasma_frequency_eV": 5.38, "highest_plasma_frequency_eV": 6.67, "resistivity_times_mean_free_path_along_best_axis_1e-16_ohm_m2": 10.6, "resistivity_times_mean_free_path_along_worst_axis_1e-16_ohm_m2": 15.6}, "ground_state": {"method": "r²SCAN", "program": "dft", "energy_above_hull_meV_per_atom": 63, "magnetic_order": "none"}, "notes_on_the_results": {"notes": ["The plasma frequency is 6.67 eV along a, 5.75 along b and 5.38 along c, with a root mean square of 5.95. On their own k-mesh, these sums have 0.20 states per eV and atom at the Fermi level.", "The resistivity times λ is 10.6 × 10⁻¹⁶ Ω m² along a, 14.7 along b and 15.6 along c, with a harmonic mean of 13.3."]}, "run_times": {"this_property": ["r²SCAN single point with band energies, 8 runs (11 atoms, 320 k-points): from 9 s (bands at 98 k-points) to 28 s (bands at 639 k-points) on 16 vCPUs, summing to 2.7 min.", "BoltzTraP2, band interpolation and Boltzmann transport, 4 runs (11 atoms): from 14 s (6 bands, 639 irreducible k-points) to 30 s (6 bands, 1,734 irreducible k-points) on 4 vCPUs (AMD EPYC), summing to 76 s.", "Together these used 48 vCPU-minutes."]}}